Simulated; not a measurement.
{"formula": "K2AgSb3O9", "space_group": "Pn-3", "property": "self-trapping of a carrier as a small polaron", "of": {"carrier": "electron"}, "method": {"name": "r²SCAN supercell at one k-point, searched from several distortions in PBEsol, with the carrier's self-interaction avoided by taking its energy from an orbital of the distorted, neutral cell and its forces from a run with a twentieth of it", "program": "VASP 6.6.1, with our DFT code for the permittivities", "known_error": "In 34 cases in oxides and halides, of which only three were free holes, it agreed with measurement on whether a carrier traps itself."}, "notes": ["A starting distortion around a single atom was calculated for Sb, and for no other element.", "Only a few of the crystal's bonds and sites were distorted, so a trap elsewhere isn't ruled out.", "The values leave out spin–orbit coupling.", "The remaining notes are on the crystal's structure and ground state.", "r²SCAN puts Cu's and Ag's filled d levels too high, so such a compound's gap is typically 0.8 to 1.5 eV too narrow, and can close.", "With spin–orbit coupling a gap in r²SCAN is usually too narrow, so it needn't be nearer the real one than the gap without."], "caution": "The crystal's structure or ground state is in some doubt; see the notes after the results.", "structure": {"origin_choice": 2, "cell": {"a": 9.528}, "sites": [["K", "8e", 0.3976, 0.3976, 0.3976], ["Ag", "4b", 0, 0, 0], ["Sb", "12g", 0.0912, 0.75, 0.25], ["O", "12f", 0.612, 0.25, 0.25], ["O", "24h", 0.0393, 0.0897, 0.7506]], "relaxed_in": "r²SCAN", "starting_structure": "a guess, made by putting other elements into another crystal's structure, and relaxing or resizing it with learned potentials"}, "values": {"trapping_energy_eV": 0.0}, "ground_state": {"method": "r²SCAN", "program": "our DFT code", "energy_above_hull_meV_per_atom": 0, "magnetic_order": "none"}, "notes_on_the_results": {"notes": ["The supercell has 60 atoms, and its images lie 9.5 Å apart. In that cell, at one mean-value k-point, away from Γ, VASP relaxed two starting distortions with PBEsol, in which none bound the electron, and then the likeliest of them with r²SCAN. In r²SCAN, at that k-point, the undistorted cell's lowest empty orbital is 49% on O, 34% on Sb, 9% on K and 8% on Ag, counting only what lies within spheres about the atoms, which would miss much of it if it is s-like.", "No self-trapped electron was found. From the likeliest starting structure it spread too far to count as localised in both functionals, even when the forces that it exerts on the atoms were artificially increased. So the trapping energy is given as 0. A large polaron, wider than the cell, isn't ruled out.", "The remaining notes are on the crystal's structure and ground state.", "The ground state's band edges weren't searched for again with spin–orbit coupling, so its gap with that may be too wide."]}, "run_times": {"this_property": ["Our DFT code, r²SCAN single point (60 atoms, 3×3×3 k-mesh): 11 s on 16 vCPUs (Intel Xeon).", "Our DFT code, r²SCAN DFPT Γ-point phonons, permittivity and Born charges with their ground state (60 atoms, 3×3×3 k-mesh, further k-points of its own for the field's response): 6.6 min on 16 vCPUs (Intel Xeon).", "pydefect, finite-size charge corrections, 2 runs: 2 s each on 4 vCPUs (Intel Xeon)."]}}